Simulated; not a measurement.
{"material": "amorphous SiO₂/largely crystalline HfO₂ with an oxide layer of 50% In and 50% Nd", "family": "dipole layers between amorphous silica and largely crystalline hafnia", "design": {"dopant": "Nd", "codopant": "In", "share": 50}, "added_cations_1e14_per_cm2": {"In": 3.63, "Nd": 3.63}, "method": "Learned potentials made this structure. NEP89 quenched the two films, and PET-MAD relaxed them, and then, with every mass set to 25 u, melted the middle of the stack at 5000 K, held it at 3200 K for 4.5 ps, cooled it to 1400 K in 9 ps and then to 100 K, and relaxed it. r²SCAN in our DFT code at 500 eV (PAW, Γ point, dipole correction) then relaxed it for up to 12 steps, towards 0.12 eV/Å. Atoms tagged 0 stayed where the potentials put them, and those tagged 2 moved as one body. The undoped stacks' and crystalline oxides' values were calculated beforehand in our DFT code, with the same PAW files. A threshold shift is the vacuum step of a blank, which is the same stack with a layer of HfO₂, less this stack's. The learned potential is poor for open 4f shells, so it melted La in place of Nd, and only the DFT relaxation tells the two apart. There Nd is trivalent, with its 4f electrons held in the core, so their levels are left out of the gap.", "check_against_measurements": "This method missed its check: for six elements, differences between mean shifts were 0.32 V off, where 0.25 was allowed and predicting no change gives 0.44. That supports a large change's direction, and not its size. The other quantities are unchecked. No measured shift was compared for In. No measured shift was compared for Nd.", "limits": "There is no silicon channel, gate metal or fixed charge, and the layer was put at the interface by hand. The potentials have no explicit long-range electrostatics. PET-MAD's energies favour large dipoles more than r²SCAN's do, so it probably exaggerates differences between layers. The slab's free faces can set its gap. The melt's height is fixed by an assumed volume for each oxide, which the added thickness mostly repeats.", "note": "This is one small glass. Its step scatters from glass to glass by 0.6 to 1.2 V, depending on the layer, so only the mean of many is a prediction. A state's shares are as our DFT code divides it among the atoms, and another division would give other shares.", "caution": "Some of these results are doubtful; see the notes after them.", "zero_of_the_shifts": "The blank only adds HfO₂ to HfO₂, which should shift nothing, yet its vacuum step lies 0.26 ± 0.05 V from that of the stack with no layer, for an unknown cause. So the zero of these shifts is unsure by about that much, and those from the blank were mostly more negative than the measured ones.", "threshold_shift_of_all_cells_V": {"mean": -0.443, "standard_error": 0.072, "cells": 127, "mean_from_the_stack_with_no_layer": -0.181}, "r2SCAN": {"vacuum_step_hafnia_less_silica_eV": -0.956, "slab_gap_eV": 3.71, "highest_filled_state_shares": {"O": 0.93, "Si": 0.01, "Hf": 0.01, "Nd": 0.05, "In": 0.01}, "lowest_empty_state_shares": {"O": 0.55, "Si": 0.02, "Hf": 0.25, "Nd": 0.03, "In": 0.15}, "threshold_shift_V": -0.866, "largest_force_left_eV_per_angstrom": 0.517, "dopants": {"In": {"effective_coordination_number": 4.54, "oxygen_bond_angstrom": 2.104, "share_of_its_oxygens_on_Si": 0.29, "share_of_its_oxygens_on_Hf": 0.65}, "Nd": {"effective_coordination_number": 4.61, "oxygen_bond_angstrom": 2.329, "share_of_its_oxygens_on_Si": 0.47, "share_of_its_oxygens_on_Hf": 0.47}}, "Si_O_Si_bridges": 43, "oxygens_on_one_Si": 10, "O_O_bonds": 0}, "structure_from_the_learned_potentials": {"cell_angstrom": [10.5, 10.5, 29.0], "elements": "O O Si O O O O O O Si Si Si Si O O Si O Si O O O Si Si O O Si O O Si O O O O Si O Si Si O O Si O O O O O O O O Si O O O Si O O O O Si Si Si Si O Si Si O O O O O Si O O Hf O O Hf O Hf Hf O O O Hf Hf O O Hf O Hf O Hf O O O Hf O Hf O O O O O Hf O O O O O O O O O O O O O O O O Hf O O Hf Hf O O O Hf O O Hf Hf O O O Hf O O Hf Hf O Hf Hf Hf O O Nd In O Nd O O O O Nd In O In O O O Nd In O", "tags": "11001001010010001110111011101010100111100110100101100101011000010011101021212121212121112222221211111221222211121111211111121122221122221221212211111111111111111111", "positions_angstrom": [[0.205, 2.473, 12.937], [4.429, 8.506, 9.845], [0.344, 5.976, 6.116], [9.718, 9.804, 5.305], [3.062, 2.202, 8.935], [4.152, 6.838, 7.803], [7.251, 0.693, 5.189], [7.984, 4.185, 10.996], [0.529, 8.757, 7.423], [7.28, 0.102, 11.199], [0.458, 9.596, 8.795], [3.5, 6.407, 6.376], [4.364, 5.27, 11.423], [6.832, 5.11, 6.666], [0.654, 3.058, 7.848], [5.507, 4.121, 6.534], [6.854, 10.299, 9.674], [9.243, 8.318, 10.986], [7.709, 5.739, 8.95], [6.113, 8.684, 7.809], [3.99, 2.931, 15.064], [4.403, 3.126, 9.391], [7.477, 5.662, 10.534], [4.323, 5.068, 5.919], [5.577, 7.926, 15.468], [1.398, 9.227, 11.435], [6.754, 3.109, 13.008], [5.189, 3.599, 8.042], [1.378, 2.048, 8.898], [5.562, 2.706, 5.662], [8.487, 6.844, 11.112], [8.28, 10.356, 7.392], [6.143, 0.141, 12.341], [6.818, 10.139, 8.075], [4.544, 0.043, 5.272], [3.447, 4.324, 14.357], [7.613, 3.652, 14.374], [5.348, 8.086, 12.383], [9.598, 8.997, 9.546], [5.759, 1.071, 5.826], [3.595, 9.379, 7.423], [3.451, 6.6, 11.384], [5.64, 2.686, 10.486], [9.48, 6.137, 7.046], [2.719, 1.786, 12.248], [8.721, 3.647, 7.396], [3.735, 7.748, 5.414], [1.647, 9.224, 9.825], [0.486, 8.895, 5.789], [0.89, 2.352, 10.408], [0.212, 8.086, 11.707], [1.92, 6.02, 6.594], [4.563, 8.34, 8.227], [7.954, 1.585, 11.173], [1.916, 9.595, 5.344], [3.753, 4.349, 10.235], [0.292, 7.362, 5.22], [4.111, 8.101, 11.402], [7.038, 2.901, 11.405], [8.717, 0.44, 5.921], [3.476, 9.358, 5.795], [0.119, 4.393, 5.637], [10.071, 3.192, 6.631], [1.162, 1.712, 11.903], [9.642, 1.796, 5.919], [0.574, 0.648, 8.419], [2.884, 9.02, 12.043], [0.737, 0.114, 11.897], [4.928, 5.863, 18.092], [8.234, 5.179, 7.533], [8.274, 9.398, 11.709], [5.866, 0.78, 7.422], [6.643, 5.939, 22.284], [9.991, 5.71, 20.167], [4.894, 7.052, 21.993], [8.888, 8.696, 16.326], [6.641, 4.566, 23.757], [5.122, 4.409, 19.578], [1.395, 3.275, 23.385], [0.308, 8.08, 16.492], [3.144, 4.566, 23.755], [8.056, 2.332, 15.251], [8.394, 8.526, 23.38], [4.621, 9.409, 16.446], [1.396, 9.781, 21.798], [8.366, 4.697, 18.358], [1.377, 4.936, 19.517], [10.346, 0.43, 20.183], [3.142, 5.939, 22.282], [3.143, 9.816, 23.756], [10.144, 0.692, 22.28], [10.144, 4.569, 23.757], [3.144, 2.125, 23.811], [6.644, 7.375, 23.809], [1.005, 8.828, 19.903], [1.395, 4.53, 21.801], [1.41, 9.782, 16.458], [1.824, 5.008, 17.465], [6.606, 3.207, 20.034], [0.96, 6.689, 14.133], [8.292, 8.485, 14.539], [8.392, 4.53, 21.802], [8.394, 3.275, 23.384], [5.083, 3.307, 17.849], [10.144, 2.127, 23.809], [3.143, 7.375, 23.807], [4.894, 1.804, 21.994], [10.144, 7.378, 23.808], [6.584, 0.204, 20.118], [2.939, 8.075, 16.866], [3.14, 8.662, 20.033], [8.392, 9.78, 21.796], [8.504, 1.752, 18.74], [1.415, 7.067, 19.034], [5.071, 8.537, 18.359], [6.674, 5.981, 20.139], [8.393, 7.055, 21.993], [2.774, 3.32, 19.304], [3.284, 5.699, 20.142], [8.334, 6.543, 19.143], [3.105, 0.782, 20.184], [9.437, 8.436, 19.451], [8.465, 10.339, 19.462], [6.643, 0.69, 22.284], [1.621, 1.879, 17.166], [0.194, 3.187, 19.602], [10.143, 9.818, 23.75], [1.395, 8.526, 23.381], [4.893, 9.777, 21.799], [1.395, 1.807, 21.994], [8.578, 3.458, 19.818], [1.502, 1.666, 19.215], [4.895, 4.528, 21.799], [6.644, 2.125, 23.81], [6.644, 9.816, 23.755], [4.894, 8.523, 23.383], [7.883, 7.132, 17.264], [8.393, 1.806, 21.993], [3.143, 0.69, 22.285], [3.508, 7.22, 18.687], [1.393, 7.055, 21.992], [4.676, 10.08, 19.626], [10.143, 5.941, 22.285], [4.895, 3.274, 23.382], [10.238, 0.064, 15.798], [5.926, 5.677, 11.043], [4.312, 1.08, 13.617], [1.799, 6.458, 15.927], [4.722, 0.476, 17.795], [6.678, 1.772, 17.132], [1.827, 4.131, 14.345], [7.924, 9.983, 17.567], [5.796, 0.053, 15.227], [3.775, 5.515, 15.424], [10.436, 2.36, 15.198], [5.961, 6.109, 16.298], [3.041, 10.243, 15.359], [6.506, 8.986, 13.799], [1.411, 10.083, 18.419], [9.034, 4.37, 14.053], [4.142, 4.555, 12.873], [0.285, 5.226, 12.83], [3.182, 3.355, 17.077], [6.609, 4.505, 15.279]]}, "structure_after_r2SCAN": {"cell_angstrom": [10.5, 10.5, 29.0], "elements": "O O Si O O O O O O Si Si Si Si O O Si O Si O O O Si Si O O Si O O Si O O O O Si O Si Si O O Si O O O O O O O O Si O O O Si O O O O Si Si Si Si O Si Si O O O O O Si O O Hf O O Hf O Hf Hf O O O Hf Hf O O Hf O Hf O Hf O O O Hf O Hf O O O O O Hf O O O O O O O O O O O O O O O O Hf O O Hf Hf O O O Hf O O Hf Hf O O O Hf O O Hf Hf O Hf Hf Hf O O Nd In O Nd O O O O Nd In O In O O O Nd In O", "tags": "11001001010010001110111011101010100111100110100101100101011000010011101021212121212121112222221211111221222211121111211111121122221122221221212211111111111111111111", "positions_angstrom": [[0.117, 2.355, 12.927], [4.402, 8.583, 9.817], [0.344, 5.976, 6.116], [9.718, 9.804, 5.305], [3.041, 2.192, 8.92], [4.152, 6.838, 7.803], [7.251, 0.693, 5.189], [7.875, 4.315, 10.967], [0.529, 8.757, 7.423], [7.261, 0.246, 11.138], [0.458, 9.596, 8.795], [3.5, 6.407, 6.376], [4.29, 5.372, 11.227], [6.832, 5.11, 6.666], [0.654, 3.058, 7.848], [5.507, 4.121, 6.534], [6.837, 10.346, 9.649], [9.178, 8.422, 10.96], [7.747, 5.821, 8.913], [6.113, 8.684, 7.809], [3.832, 3.368, 14.87], [4.34, 3.156, 9.353], [7.401, 5.784, 10.471], [4.323, 5.068, 5.919], [5.597, 8.257, 15.298], [1.371, 9.223, 11.403], [6.659, 3.187, 12.959], [5.189, 3.599, 8.042], [1.358, 2.049, 8.91], [5.562, 2.706, 5.662], [8.392, 6.965, 11.088], [8.28, 10.356, 7.392], [6.08, 0.324, 12.22], [6.818, 10.139, 8.075], [4.544, 0.043, 5.272], [3.264, 4.688, 14.053], [7.52, 3.973, 14.213], [5.353, 8.172, 12.283], [9.569, 9.04, 9.51], [5.759, 1.071, 5.826], [3.595, 9.379, 7.423], [3.373, 6.689, 11.276], [5.542, 2.772, 10.499], [9.48, 6.137, 7.046], [2.686, 1.731, 12.195], [8.721, 3.647, 7.396], [3.735, 7.748, 5.414], [1.638, 9.16, 9.798], [0.486, 8.895, 5.789], [0.861, 2.363, 10.404], [0.146, 8.09, 11.656], [1.92, 6.02, 6.594], [4.563, 8.34, 8.227], [7.92, 1.73, 11.066], [1.916, 9.595, 5.344], [3.666, 4.451, 10.051], [0.292, 7.362, 5.22], [4.076, 8.176, 11.369], [6.969, 3.008, 11.352], [8.717, 0.44, 5.921], [3.476, 9.358, 5.795], [0.119, 4.393, 5.637], [10.071, 3.192, 6.631], [1.121, 1.686, 11.894], [9.642, 1.796, 5.919], [0.574, 0.648, 8.419], [2.824, 9.015, 12.05], [0.667, 0.096, 11.791], [5.034, 6.21, 17.751], [8.234, 5.179, 7.533], [8.26, 9.552, 11.658], [5.866, 0.78, 7.422], [6.745, 6.296, 21.983], [10.096, 6.066, 19.878], [4.996, 7.409, 21.692], [9.018, 9.182, 16.029], [6.744, 4.922, 23.455], [5.218, 4.772, 19.254], [1.498, 3.632, 23.083], [0.422, 8.632, 16.321], [3.247, 4.923, 23.454], [7.924, 2.834, 15.297], [8.497, 8.882, 23.079], [4.676, 9.802, 16.193], [1.499, 10.137, 21.497], [8.498, 5.095, 18.042], [1.475, 5.283, 19.219], [10.448, 0.798, 19.906], [3.245, 6.296, 21.981], [3.246, 10.172, 23.455], [10.246, 1.049, 21.979], [10.246, 4.925, 23.456], [3.246, 2.482, 23.51], [6.746, 7.732, 23.508], [1.127, 9.144, 19.611], [1.498, 4.886, 21.5], [1.493, 10.357, 16.204], [1.841, 5.303, 17.176], [6.716, 3.567, 19.667], [0.489, 6.94, 14.214], [8.308, 8.827, 14.314], [8.494, 4.887, 21.5], [8.497, 3.632, 23.083], [5.14, 3.656, 17.562], [10.246, 2.484, 23.507], [3.245, 7.731, 23.506], [4.996, 2.16, 21.693], [10.246, 7.735, 23.507], [6.669, 0.587, 19.808], [3.004, 8.494, 16.623], [3.239, 8.973, 19.767], [8.495, 10.136, 21.495], [8.628, 2.11, 18.487], [1.522, 7.395, 18.717], [5.19, 8.89, 18.101], [6.79, 6.345, 19.83], [8.496, 7.411, 21.692], [2.838, 3.642, 19.023], [3.4, 6.038, 19.826], [8.468, 6.933, 18.872], [3.194, 1.124, 19.913], [9.55, 8.797, 19.196], [8.57, 10.696, 19.212], [6.746, 1.046, 21.983], [1.613, 2.158, 16.888], [0.277, 3.544, 19.318], [10.246, 10.175, 23.449], [1.497, 8.882, 23.079], [4.996, 10.134, 21.498], [1.498, 2.163, 21.692], [8.693, 3.855, 19.515], [1.566, 1.985, 18.972], [4.997, 4.884, 21.498], [6.747, 2.482, 23.509], [6.747, 10.173, 23.454], [4.997, 8.88, 23.082], [8.052, 7.538, 17.003], [8.496, 2.163, 21.692], [3.246, 1.046, 21.984], [3.631, 7.579, 18.366], [1.496, 7.412, 21.691], [4.753, 10.402, 19.368], [10.245, 6.297, 21.984], [4.997, 3.631, 23.081], [10.224, 0.503, 15.563], [5.826, 5.825, 10.83], [4.449, 1.595, 13.499], [1.752, 6.926, 15.754], [4.714, 0.835, 17.573], [6.704, 2.037, 17.109], [1.68, 4.415, 13.823], [7.983, 10.34, 17.345], [5.883, 0.448, 15.05], [3.503, 5.997, 14.947], [10.334, 2.777, 15.033], [6.305, 6.54, 16.129], [3.144, 10.674, 15.09], [6.473, 9.224, 13.635], [1.543, 10.448, 18.19], [8.974, 4.505, 13.759], [4.142, 4.615, 12.646], [0.107, 5.619, 12.684], [3.209, 3.667, 16.846], [6.569, 5.096, 14.78]]}, "notes_on_the_results": {"known_limit": "Where our DFT code holds a lanthanide's 4f shell in the core, it uses pslibrary's PAW files with an added f projector. That projector was set by agreement with VASP, so a repeat in VASP isn't wholly independent. "}, "run_times": ["melt and quench of 2 cells with the learned potential PET-MAD, 64 runs (164 atoms): 2,757 to 4,960 s each on 4 vCPUs (AMD EPYC, Intel Xeon).", "r²SCAN relaxation in our DFT code, 127 runs (164 atoms): 118 to 1,465 s each on 16 vCPUs (AMD EPYC, Intel Xeon).", "HSE06 single point in our DFT code, 4 runs (164 atoms): 840 to 1,235 s each on 16 vCPUs (Intel Xeon)."]}